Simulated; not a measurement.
{"material": "amorphous SiO₂/largely crystalline HfO₂ with an oxide layer of 50% Ge and 50% La, at 3.6×10¹⁴ cations/cm²", "family": "thinner and thicker dipole layers between amorphous silica and largely crystalline hafnia", "design": {"dopant": "La", "codopant": "Ge", "share": 50, "cations": 4}, "added_cations_1e14_per_cm2": {"Ge": 1.81, "La": 1.81}, "method": "Learned potentials made this structure. NEP89 quenched the two films, and PET-MAD relaxed them, and then, with every mass set to 25 u, melted the middle of the stack at 5000 K, held it at 3200 K for 4.5 ps, cooled it to 1400 K in 9 ps and then to 100 K, and relaxed it. r²SCAN at 500 eV (PAW, Γ point, dipole correction) then relaxed it for up to 12 steps, towards 0.12 eV/Å. Atoms tagged 0 stayed where the potentials put them, and those tagged 2 moved as one body. The undoped stacks' and crystalline oxides' values were calculated beforehand in the DFT code, with the same PAW files. A threshold shift is the vacuum step of a blank, which is the same stack with a layer of HfO₂, less this stack's. The blank's layer has as many cations as this one. What HSE06 adds to the blank is taken from a blank with eight. No cell was tested for whether bonds still join the silica to the hafnia.", "check_against_measurements": "At this dose the method failed its check. With La, Al and Y, mean shifts from the blank were 0.165 V off, where predicting no shift gives 0.166, though the three came out in the measured order. From the stack with no layer, which wasn't the check's zero, they were 0.05 V off. The measured values were interpolated or scaled from other doses, and the other elements and quantities are unchecked at this one. No measured shift was compared for Ge. Measured with La alone, in other stacks: −55 mV for each 10¹⁴/cm² (Suarez-Segovia et al., IEEE Electron Device Letters), and −0.35 V from a cap of unknown dose (Sato et al., VLSI Symposium 2008).", "limits": "There is no silicon channel, gate metal or fixed charge, and the layer was put at the interface by hand. The potentials have no explicit long-range electrostatics. PET-MAD's energies favour large dipoles more than r²SCAN's do, so it probably exaggerates differences between layers. The slab's free faces can set its gap. The melt's height is fixed by an assumed volume for each oxide, which the added thickness mostly repeats.", "note": "This is one small glass. Its step scatters from glass to glass by 0.6 to 1.2 V, depending on the layer, so only the mean of many is a prediction. A state's shares are as the DFT code divides it among the atoms, and another division would give other shares.", "zero_of_the_shifts": "The blank only adds HfO₂ to HfO₂, which should shift nothing, yet its vacuum step lies 0.21 ± 0.05 V from that of the stack with no layer, for an unknown cause. So the zero of these shifts is unsure by about that much, and those from the blank were mostly more negative than the measured ones.", "threshold_shift_of_all_cells_V": {"mean": -0.225, "standard_error": 0.069, "cells": 127, "mean_from_the_stack_with_no_layer": -0.007}, "r2SCAN": {"vacuum_step_hafnia_less_silica_eV": -1.821, "slab_gap_eV": 4.379, "highest_filled_state_shares": {"O": 0.95, "Si": 0.03, "Hf": 0.01, "La": 0.0, "Ge": 0.01}, "lowest_empty_state_shares": {"O": 0.4, "Si": 0.0, "Hf": 0.6, "La": 0.0, "Ge": 0.0}, "threshold_shift_V": -0.065, "largest_force_left_eV_per_angstrom": 0.074, "dopants": {"Ge": {"effective_coordination_number": 4.32, "oxygen_bond_angstrom": 1.788, "share_of_its_oxygens_on_Si": 0.5, "share_of_its_oxygens_on_Hf": 0.38}, "La": {"effective_coordination_number": 4.79, "oxygen_bond_angstrom": 2.436, "share_of_its_oxygens_on_Si": 0.64, "share_of_its_oxygens_on_Hf": 0.45}}, "Si_O_Si_bridges": 41, "oxygens_on_one_Si": 14, "O_O_bonds": 0}, "structure_from_the_learned_potentials": {"cell_angstrom": [10.5, 10.5, 29.0], "elements": "O O Si O Si Si Si O O O O Si O O O O O O O Si O Si O Si O Si Si O O Si O Si O O O O O Si O O Si O Si Si O O Si O O O O Si Si O O O Si O Si O O O O O O O O Si O Si Si O Hf O O Hf O Hf O O Hf O Hf O O O O O Hf Hf O O Hf O O O O Hf O O Hf O O O O O O O Hf Hf O O O O Hf O Hf O Hf Hf O O Hf Hf Hf O O Hf O O Hf O Hf O O O O Hf O Hf O O O O O O O La O Ge O O Ge O La", "tags": "01110001101101101001010101101101101111000100010111111011000110001001110122111111122221211221121121211211112212212122222112221121222221112211212111111111111", "positions_angstrom": [[1.367, 3.552, 9.463], [3.87, 5.483, 12.042], [6.843, 4.962, 10.042], [3.095, 4.617, 14.353], [2.68, 0.043, 7.668], [1.785, 3.06, 7.966], [7.221, 2.867, 6.351], [2.304, 8.842, 17.599], [9.134, 9.784, 11.406], [1.906, 1.447, 7.9], [6.596, 9.448, 11.815], [2.921, 8.763, 16.03], [5.672, 4.278, 9.055], [6.917, 9.745, 14.265], [5.405, 7.528, 13.094], [3.459, 10.0, 9.014], [7.286, 3.131, 15.345], [0.466, 3.497, 7.041], [2.461, 7.602, 8.993], [2.206, 5.928, 14.793], [6.526, 1.433, 5.95], [0.544, 9.232, 14.178], [8.234, 2.994, 7.704], [7.686, 10.237, 10.892], [9.153, 5.465, 6.974], [4.819, 6.747, 11.759], [8.31, 9.734, 15.199], [6.089, 9.77, 7.184], [7.61, 1.335, 11.038], [6.694, 8.514, 13.145], [8.081, 5.749, 9.292], [0.017, 8.976, 11.315], [2.11, 3.429, 12.044], [5.876, 3.805, 6.564], [3.036, 3.613, 17.629], [10.27, 7.422, 11.644], [6.074, 6.125, 10.912], [0.853, 3.608, 11.002], [10.291, 7.312, 8.287], [7.688, 7.738, 7.762], [4.943, 3.433, 7.875], [8.181, 0.523, 16.14], [8.811, 6.591, 8.094], [9.366, 3.856, 6.821], [3.839, 0.305, 6.52], [3.938, 7.957, 11.07], [5.399, 0.698, 6.916], [4.604, 3.038, 12.889], [0.236, 5.05, 11.335], [1.555, 6.26, 13.321], [1.807, 9.626, 15.145], [0.143, 6.112, 12.539], [8.472, 2.619, 11.627], [5.242, 8.067, 8.974], [7.589, 3.881, 11.023], [3.085, 6.305, 18.016], [3.756, 8.474, 9.545], [8.5, 3.417, 5.432], [6.584, 8.789, 8.352], [4.314, 9.539, 16.29], [0.024, 7.774, 14.619], [1.533, 9.385, 7.371], [3.312, 3.668, 7.664], [7.314, 9.8, 9.4], [9.556, 5.591, 13.667], [0.505, 9.265, 9.764], [5.182, 1.82, 8.107], [2.957, 2.346, 16.494], [10.059, 2.604, 11.149], [3.416, 4.113, 12.819], [1.046, 8.33, 8.55], [0.936, 9.46, 12.6], [8.332, 9.697, 22.034], [4.834, 0.633, 23.561], [7.963, 7.568, 13.369], [1.146, 0.094, 18.252], [1.3, 1.582, 19.675], [4.883, 5.472, 18.195], [9.996, 9.424, 17.99], [6.617, 6.569, 18.045], [10.075, 2.803, 19.413], [10.079, 5.565, 21.752], [1.327, 4.446, 22.038], [3.082, 0.309, 21.749], [3.08, 5.557, 21.743], [9.734, 10.206, 14.446], [10.082, 0.314, 21.741], [5.185, 5.245, 16.143], [1.211, 5.415, 18.026], [6.581, 7.033, 23.134], [1.329, 0.631, 23.562], [8.21, 5.633, 15.991], [4.97, 0.119, 17.95], [1.327, 3.074, 23.512], [1.284, 6.858, 19.676], [9.988, 4.077, 17.837], [4.826, 3.075, 23.516], [8.413, 5.539, 18.309], [3.079, 3.031, 21.556], [4.619, 9.448, 19.618], [6.548, 2.738, 19.422], [8.328, 5.885, 23.568], [2.944, 1.11, 17.74], [4.813, 6.938, 19.701], [1.52, 2.261, 15.794], [1.361, 4.135, 19.774], [10.08, 8.288, 21.555], [6.58, 8.286, 21.551], [6.582, 8.042, 19.446], [10.081, 7.035, 23.14], [4.831, 5.884, 23.557], [1.35, 9.426, 19.896], [10.082, 3.038, 21.554], [8.361, 4.204, 19.904], [3.081, 7.03, 23.131], [3.081, 8.283, 21.547], [10.082, 1.782, 23.136], [6.582, 0.314, 21.744], [6.582, 1.78, 23.139], [3.038, 2.656, 19.479], [8.328, 1.68, 19.666], [8.332, 0.632, 23.562], [1.33, 9.697, 22.033], [3.081, 1.78, 23.14], [10.079, 8.028, 19.46], [4.821, 4.15, 19.782], [8.33, 8.327, 23.507], [3.008, 7.892, 19.42], [4.83, 8.325, 23.505], [8.333, 3.073, 23.51], [4.83, 4.442, 22.037], [6.582, 5.561, 21.746], [8.331, 4.449, 22.039], [10.081, 1.417, 17.805], [6.548, 1.382, 17.905], [8.362, 6.939, 19.777], [1.333, 8.325, 23.506], [4.832, 9.696, 22.033], [4.764, 1.625, 19.558], [8.292, 0.208, 18.23], [1.333, 5.884, 23.563], [8.366, 8.267, 15.866], [6.576, 3.035, 21.558], [10.073, 6.637, 17.912], [4.364, 2.013, 15.811], [2.99, 7.293, 15.33], [6.804, 4.096, 17.858], [5.933, 1.77, 14.084], [8.313, 9.448, 19.926], [8.914, 6.91, 14.752], [1.262, 5.433, 16.006], [8.448, 2.421, 13.229], [6.743, 4.571, 16.054], [6.649, 9.395, 17.967], [9.728, 2.469, 15.359]]}, "structure_after_r2SCAN": {"cell_angstrom": [10.5, 10.5, 29.0], "elements": "O O Si O Si Si Si O O O O Si O O O O O O O Si O Si O Si O Si Si O O Si O Si O O O O O Si O O Si O Si Si O O Si O O O O Si Si O O O Si O Si O O O O O O O O Si O Si Si O Hf O O Hf O Hf O O Hf O Hf O O O O O Hf Hf O O Hf O O O O Hf O O Hf O O O O O O O Hf Hf O O O O Hf O Hf O Hf Hf O O Hf Hf Hf O O Hf O O Hf O Hf O O O O Hf O Hf O O O O O O O La O Ge O O Ge O La", "tags": "01110001101101101001010101101101101111000100010111111011000110001001110122111111122221211221121121211211112212212122222112221121222221112211212111111111111", "positions_angstrom": [[1.367, 3.552, 9.463], [3.725, 5.497, 11.944], [6.81, 5.001, 10.026], [2.815, 4.877, 14.289], [2.68, 0.043, 7.668], [1.785, 3.06, 7.966], [7.221, 2.867, 6.351], [1.884, 9.285, 17.356], [9.019, 9.878, 11.341], [1.906, 1.447, 7.9], [6.398, 9.451, 11.679], [2.534, 9.135, 15.818], [5.672, 4.278, 9.055], [6.575, 9.838, 14.106], [5.258, 7.496, 13.079], [3.459, 10.0, 9.014], [6.892, 3.612, 14.978], [0.466, 3.497, 7.041], [2.461, 7.602, 8.993], [1.906, 6.22, 14.625], [6.526, 1.433, 5.95], [0.215, 9.455, 14.036], [8.234, 2.994, 7.704], [7.551, 10.287, 10.892], [9.153, 5.465, 6.974], [4.721, 6.731, 11.72], [7.978, 9.955, 15.02], [6.089, 9.77, 7.184], [7.451, 1.376, 11.169], [6.464, 8.576, 13.036], [8.081, 5.749, 9.292], [-0.134, 9.031, 11.236], [1.877, 3.524, 12.08], [5.876, 3.805, 6.564], [2.744, 4.051, 17.353], [10.011, 7.481, 11.492], [6.004, 6.134, 10.9], [0.709, 3.64, 10.941], [10.291, 7.312, 8.287], [7.688, 7.738, 7.762], [4.943, 3.433, 7.875], [7.702, 0.803, 15.83], [8.811, 6.591, 8.094], [9.366, 3.856, 6.821], [3.839, 0.305, 6.52], [3.889, 7.985, 11.067], [5.399, 0.698, 6.916], [4.333, 3.122, 12.971], [0.018, 5.068, 11.238], [1.339, 6.457, 13.107], [1.422, 10.01, 14.975], [-0.079, 6.198, 12.379], [8.4, 2.674, 11.599], [5.242, 8.067, 8.974], [7.52, 3.916, 11.001], [2.631, 6.772, 17.745], [3.756, 8.474, 9.545], [8.5, 3.417, 5.432], [6.584, 8.789, 8.352], [3.93, 9.904, 16.031], [-0.18, 7.965, 14.54], [1.533, 9.385, 7.371], [3.312, 3.668, 7.664], [7.314, 9.8, 9.4], [9.39, 5.73, 13.597], [0.505, 9.265, 9.764], [5.182, 1.82, 8.107], [2.64, 2.763, 16.265], [9.942, 2.6, 11.008], [3.187, 4.225, 12.816], [1.046, 8.33, 8.55], [0.76, 9.526, 12.503], [7.858, 10.233, 21.717], [4.36, 1.168, 23.244], [7.802, 7.714, 13.202], [0.683, 0.598, 17.934], [0.834, 2.088, 19.378], [4.44, 5.956, 17.894], [9.55, 9.912, 17.661], [6.17, 7.067, 17.745], [9.617, 3.279, 19.113], [9.605, 6.1, 21.435], [0.853, 4.981, 21.721], [2.608, 0.845, 21.432], [2.606, 6.092, 21.426], [9.344, 10.314, 14.183], [9.608, 0.85, 21.424], [4.796, 5.773, 15.838], [0.763, 5.928, 17.814], [6.108, 7.568, 22.817], [0.856, 1.167, 23.245], [7.882, 5.925, 15.764], [4.547, 0.654, 17.593], [0.853, 3.609, 23.195], [0.829, 7.375, 19.411], [9.554, 4.575, 17.558], [4.352, 3.61, 23.199], [7.947, 6.049, 18.03], [2.605, 3.566, 21.239], [4.165, 9.947, 19.311], [6.107, 3.231, 19.121], [7.855, 6.42, 23.251], [2.486, 1.562, 17.519], [4.37, 7.421, 19.397], [1.249, 2.712, 15.494], [0.924, 4.639, 19.467], [9.606, 8.823, 21.238], [6.106, 8.822, 21.234], [6.112, 8.561, 19.128], [9.607, 7.57, 22.823], [4.357, 6.419, 23.24], [0.867, 9.952, 19.588], [9.608, 3.574, 21.237], [7.889, 4.718, 19.597], [2.608, 7.565, 22.814], [2.607, 8.818, 21.23], [9.608, 2.317, 22.819], [6.108, 0.849, 21.427], [6.108, 2.315, 22.822], [2.608, 3.121, 19.199], [7.882, 2.188, 19.377], [7.858, 1.167, 23.245], [0.857, 10.232, 21.716], [2.607, 2.315, 22.823], [9.622, 8.547, 19.148], [4.377, 4.652, 19.493], [7.856, 8.862, 23.19], [2.577, 8.394, 19.14], [4.356, 8.86, 23.188], [7.859, 3.609, 23.192], [4.356, 4.977, 21.72], [6.108, 6.096, 21.429], [7.857, 4.984, 21.722], [9.63, 1.925, 17.501], [6.15, 1.901, 17.585], [7.903, 7.464, 19.472], [0.859, 8.86, 23.189], [4.358, 10.231, 21.716], [4.344, 2.114, 19.251], [7.854, 0.717, 17.904], [0.859, 6.419, 23.246], [8.075, 8.506, 15.718], [6.102, 3.57, 21.241], [9.635, 7.121, 17.631], [4.102, 2.244, 15.806], [2.597, 7.638, 15.147], [6.344, 4.574, 17.551], [5.764, 1.88, 14.069], [7.857, 9.97, 19.606], [8.706, 7.172, 14.626], [0.86, 5.7, 15.763], [8.488, 2.671, 13.2], [6.295, 4.99, 15.75], [6.195, 9.902, 17.659], [9.574, 3.525, 15.101]]}, "run_times": ["melt and quench of 2 cells with the learned potential PET-MAD, 64 runs (155 atoms): 2,180 to 5,433 s each on 4 vCPUs (AMD EPYC, Intel Xeon).", "r²SCAN relaxation, 128 runs (155 atoms): 104 to 811 s each on 16 vCPUs (AMD EPYC, Intel Xeon).", "HSE06 single point, 4 runs (155 atoms): 494 to 588 s each on 16 vCPUs (AMD EPYC)."]}